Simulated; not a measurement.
{"formula": "Li2Pb2CuB4O10", "space_group": "C2/c", "property": "band gap and magnetic moments under pressure", "method": {"name": "r²SCAN, from cells of slightly less and more volume with the shape and atoms relaxed, at 0 K", "program": "dft", "known_error": "In our tests of r²SCAN on nine mostly stiff crystals without moments, the gap's dE/d ln V was on average 1.0 eV from the measured one and its dE/dP 7 meV per GPa, though a soft crystal's error per GPa can be many times that, and those tests say nothing of a magnet's slopes."}, "notes": ["The slopes leave out spin–orbit coupling, which can change them.", "The remaining notes are on the crystal's structure and ground state.", "r²SCAN binds monovalent Cu in oxides too weakly against divalent Cu and the metal, by about 0.1 eV for each Cu atom in our test against measurement. So it makes Cu₂O unstable against CuO and Cu, though the real one is stable.", "r²SCAN can choose the wrong magnetic order, or give one to a crystal that really has none."], "caution": "Some of these results are doubtful; see the notes after them.", "structure": {"cell": {"a": 16.764, "b": 4.816, "c": 13.904, "beta": 125.17}, "sites": [["Li", "8f", 0.1845, 0.1858, 0.1336], ["Pb", "8f", 0.0321, 0.1783, 0.6397], ["Cu", "4c", 0.25, 0.25, 0], ["B", "8f", 0.1256, 0.2918, 0.4795], ["B", "8f", 0.1514, 0.3166, 0.3179], ["O", "8f", 0.0833, 0.1208, 0.518], ["O", "8f", 0.1165, 0.1899, 0.3786], ["O", "8f", 0.1262, 0.1977, 0.2154], ["O", "8f", 0.1678, 0.4649, 0.03], ["O", "8f", 0.2027, 0.4429, 0.8549]], "relaxed_in": "r²SCAN", "starting_structure": "a calculated one from the Materials Project"}, "values": {"gap_slope_with_pressure_meV_per_GPa": 1.2, "gap_slope_with_log_volume_eV": -0.07, "least_direct_gap_slope_with_log_volume_eV": -0.22, "log_moment_slope_with_log_volume": 0.05, "hydrostatic_bulk_modulus_GPa": 58.1}, "ground_state": {"method": "r²SCAN", "program": "dft", "energy_above_hull_meV_per_atom": 8, "band_gap_eV": 1.96, "band_gap_with_spin_orbit_eV": 1.95, "magnetic_order": "antiferromagnetic", "kind_of_order_is_decided_in_this_method": false}, "notes_on_the_results": {"notes": ["With 2% less and more volume (steps of 0.02 in ln V), and the shape and atoms relaxed, in the same magnetic order, the pressure changes by +1.23 and −1.10 GPa, which is a bulk modulus of 58.1 GPa. Each 1% of volume changes a by 0.46%, b by 0.15% and c by 0.17%, and the angles too.", "The r²SCAN gap changes by +1 meV when squeezed and by −2 meV when stretched, so dE/d ln V is −0.07 eV and dE/dP is 1.2 meV per GPa.", "The least direct gap changes by +4 meV when squeezed and by −5 meV when stretched, so its dE/d ln V is −0.22 eV and its dE/dP is 3.9 meV per GPa.", "The integral of the spin density's size, which is 0.06 μB per atom, changes by −0.10% when squeezed and by +0.10% when stretched, so d ln m/d ln V is 0.05.", "A slope of under 1 eV in the volume is within the method's error, so even its sign is unsure.", "The remaining notes are on the crystal's structure and ground state.", "The magnetic order is undecided, since the lowest states are too close to rank with confidence.", "The gap depends on the order: in r²SCAN and on the same k-points, another state, with a net moment of 1.0 μB per formula unit, has a gap that is 0.12 eV narrower.", "Without a U, the gap in r²SCAN of a compound with moments on an open d shell can be several times too narrow."]}, "run_times": {"this_property": ["r²SCAN relaxation in a fixed cell, 7 runs (38 atoms, 108 k-points, spin-polarised): from 93 s (3 steps) to 3.6 min (7 steps) on 16 vCPUs (AMD EPYC), summing to 19 min.", "r²SCAN single point with band energies, 3 runs (38 atoms, 108 k-points, bands at 45 k-points, spin-polarised): 59 to 81 s each on 16 vCPUs (AMD EPYC), summing to 3.5 min.", "Together these used 5.9 vCPU-hours."]}}